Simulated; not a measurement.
{"formula": "Pd3Pt2In", "space_group": "P2_1/m", "property": "plasma frequency and Fermi velocity", "method": {"name": "r²SCAN", "program": "The DFT code and BoltzTraP2 26.3.1", "known_error": "In our tests on 28 metals, its plasma frequencies missed the measured ones by 13% in the median and were mostly too high, most of all in the magnets Fe and FeSn, at 1.7 and 2.6 times the measured."}, "notes": ["BoltzTraP2 interpolated the bands from 6089 irreducible k-points. The sums over the Fermi surface are at 300 K, without spin–orbit coupling. The plasma frequency is Drude's, unscreened. All electrons are taken to have one mean free path λ, which isn't calculated. Correlations that make electrons heavier are left out."], "structure": {"cell": {"a": 5.59, "b": 4.003, "c": 8.425, "beta": 91.48}, "sites": [["Pd", "2e", 0.1229, 0.25, 0.0836], ["Pd", "2e", 0.1313, 0.25, 0.7506], ["Pd", "2e", 0.6251, 0.25, 0.4166], ["Pt", "2e", 0.1184, 0.25, 0.4181], ["Pt", "2e", 0.6272, 0.25, 0.0818], ["In", "2e", 0.6308, 0.25, 0.7484]], "relaxed_in": "r²SCAN", "starting_structure": "a calculated one from the Alexandria database"}, "values": {"plasma_frequency_eV": 4.38, "rms_fermi_velocity_1e5_m_per_s": 3.78, "resistivity_times_mean_free_path_1e-16_ohm_m2": 11.5, "lowest_plasma_frequency_eV": 4.09, "highest_plasma_frequency_eV": 4.71, "resistivity_times_mean_free_path_along_best_axis_1e-16_ohm_m2": 10.5, "resistivity_times_mean_free_path_along_worst_axis_1e-16_ohm_m2": 12.4}, "ground_state": {"method": "r²SCAN", "program": "dft", "energy_above_hull_meV_per_atom": 23, "magnetic_order": "none"}, "notes_on_the_results": {"notes": ["The plasma frequency is 4.71 eV at 15° from the normal to the bc plane, 4.32 at 15° from c and 4.09 along b, with a root mean square of 4.38. On their own k-mesh, these sums have 0.81 states per eV and atom at the Fermi level.", "The resistivity times λ is 10.5 × 10⁻¹⁶ Ω m² at 16° from the normal to the bc plane, 11.6 along b and 12.4 at 16° from c, with a harmonic mean of 11.5."]}, "run_times": {"this_property": ["r²SCAN single point with band energies, 18 runs (12 atoms, 252 k-points): from 15 s (bands at 118 k-points) to 36 s (bands at 761 k-points) on 16 vCPUs (AMD EPYC), summing to 9.1 min.", "BoltzTraP2, band interpolation and Boltzmann transport, 4 runs (12 atoms, 12 bands): from 9 s (118 irreducible k-points) to 33 s (2,159 irreducible k-points) on 4 vCPUs (AMD EPYC), summing to 61 s.", "BoltzTraP2, band interpolation and Boltzmann transport (12 atoms, 12 bands, 6,089 irreducible k-points): 2.2 min on 32 vCPUs (AMD EPYC).", "Together these used 3.6 vCPU-hours."]}}